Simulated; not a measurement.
{"formula": "FePd14Al", "space_group": "P4/mmm", "property": "electric field gradients and quadrupole couplings", "method": {"name": "r²SCAN", "program": "our DFT code", "known_error": "In our tests on 74 crystals, none a known magnet or with a U, 83 quadrupole couplings lay typically 10% from the measured ones, but small ones can be far off, and in four salts with nearly degenerate d orbitals Fe's Mössbauer splittings were mostly 1.6 to 3 times too large."}, "notes": ["The gradients are for atoms at rest. Vzz is the tensor's principal value of largest size. A coupling is the size of eQVzz/h, for the isotope's tabulated quadrupole moment Q (Stone, IAEA, INDC(NDS)-0833, 2021). A site's number counts its element's sites in the structure's order.", "The gradients are those of the magnetic state, whose order, uneven filling of the orbitals or slight distortion can give a site a gradient or an asymmetry that the structure's symmetry forbids. Where it makes a site's atoms differ, the largest is given. An NQR line leaves out the hyperfine field of that order, which would split it.", "The remaining notes are on the crystal's structure and ground state.", "r²SCAN puts the magnetic metals Cr, Fe and Co too low in energy beside many of their compounds, so one that has been made can seem unstable, most of all where that element is among its competing phases.", "r²SCAN can give a metal moments that are too large, or that the real one lacks, and can choose the wrong order."], "caution": "Some of these results are doubtful; see the notes after them.", "values": {"sites": {"Fe": {"Vzz_1e21_V_per_m2": -2.17, "asymmetry": 0.0}, "Pd1": {"Vzz_1e21_V_per_m2": -2.32, "asymmetry": 0.0, "isotope": "105Pd", "quadrupole_coupling_size_MHz": 37.0, "highest_NQR_line_MHz": 11.1}, "Pd2": {"Vzz_1e21_V_per_m2": -3.16, "asymmetry": 0.0, "isotope": "105Pd", "quadrupole_coupling_size_MHz": 50.4, "highest_NQR_line_MHz": 15.1}, "Pd3": {"Vzz_1e21_V_per_m2": 0.33, "asymmetry": 0.47, "isotope": "105Pd", "quadrupole_coupling_size_MHz": 5.33, "highest_NQR_line_MHz": 1.54}, "Pd4": {"Vzz_1e21_V_per_m2": -2.65, "asymmetry": 0.22, "isotope": "105Pd", "quadrupole_coupling_size_MHz": 42.2, "highest_NQR_line_MHz": 12.6}, "Pd5": {"Vzz_1e21_V_per_m2": 1.58, "asymmetry": 0.69, "isotope": "105Pd", "quadrupole_coupling_size_MHz": 25.2, "highest_NQR_line_MHz": 7.01}, "Al": {"Vzz_1e21_V_per_m2": -0.4, "asymmetry": 0.0, "Vzz_axis": "along c", "isotope": "27Al", "quadrupole_coupling_size_MHz": 1.43, "highest_NQR_line_MHz": 0.43}}}, "structure": {"cell": {"a": 5.523, "c": 7.705}, "sites": [["Fe", "1a", 0, 0, 0], ["Pd", "1b", 0, 0, 0.5], ["Pd", "1d", 0.5, 0.5, 0.5], ["Pd", "2e", 0, 0.5, 0.5], ["Pd", "2f", 0, 0.5, 0], ["Pd", "8r", 0.2501, 0.2501, 0.2416], ["Al", "1c", 0.5, 0.5, 0]], "relaxed_in": "r²SCAN", "starting_structure": "a calculated one from the Alexandria database"}, "ground_state": {"method": "r²SCAN", "program": "our DFT code", "energy_above_hull_meV_per_atom": 22, "magnetic_order": "ferromagnetic"}, "notes_on_the_results": {"notes": ["By Löwdin's projections, Al's p orbital along the axis of Vzz holds 0.72 electrons, and the two across it 0.71 each on average. These counts move charge from anions to cations, so they compare only between sites with like neighbours, and to about 0.03 electron. In our tests an imbalance of under 0.2 electron followed the gradient poorly.", "The gradient at Pd1, Pd2, Pd3, Pd4 and Pd5 is what is left of large parts that cancel. In our repeats of gradients over 0.3 × 10²¹ V/m² that passed our other checks, our DFT code's and VASP's sizes differed by over a quarter at 3 of 36 sites of Pd and 12 of 55 of Pt.", "At Fe, Pd1, Pd2, Pd3, Pd4 and Pd5, a coarser mesh of k-points may change the gradient by up to a quarter, or by 0.04 × 10²¹ V/m² where it is small."]}, "run_times": {"this_property": ["Our DFT code, r²SCAN single point with electric field gradients, 2 runs (16 atoms, spin-polarised): 93 s (392 k-points) and 2.2 min (768 k-points) on 16 vCPUs (Intel Xeon).", "Our DFT code, r²SCAN single point (16 atoms, 1,152 k-points, spin-polarised): 2.5 min on 16 vCPUs (Intel Xeon).", "Together these used 99 vCPU-minutes."]}}